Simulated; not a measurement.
{"material": "amorphous In₀.₆Ta₀.₄O₁.₉ on GaP", "family": "amorphous insulators on silicon, germanium and other cubic channels", "design": {"channel": "GaP", "host": "In", "guest": "Ta", "share": 0.4, "nitrogen": 0}, "what": "one cell of amorphous In₀.₆Ta₀.₄O₁.₉", "formula": "In23Ta15O72", "method": "Quenched from the melt with the learned potential PET-MAD, which also gave the vibrations, and relaxed with its cell in r²SCAN (our DFT code). The gap with vibrations is from one snapshot, so its difference from the gap at rest is noisy. A gap is at Γ. It passes over one filled level for every 20 anions, and up to as many empty ones that are spread over fewer than ten atoms. The optical permittivity is from r²SCAN in VASP.", "check_against_measurements": {"summary": "This method failed its check, against internal photoemission from one group on 12 channels and photoemission from seven groups on silicon. Between channels, a change in the insulator's conduction edge over the channel's valence edge was 0.68 eV off (root mean square), where 0.5 was allowed and predicting no change gives 0.70. A change of insulator was 0.69 eV off for electrons, against 0.64, and 0.87 for holes, against 0.92. Without silica, both were about twice as far off as predicting no change. Against internal photoemission, the conduction edges of insulators other than silica lay 0.5 eV too low on silicon, on average, and 0.5 eV too high on germanium. Barriers for holes were 0.7 eV too high on average, and Al₂O₃'s and HfO₂'s on silicon 0.9 to 2.3 eV too high. Nine of the alloy channels weren't compared, SiGe among them. The channel's gap, which the barrier for electrons subtracts, is unchecked, as are the density, the permittivity and the bonds.", "properties": {}}, "caveats": ["By our own rule, a cell is partly crystallised if its cations' strongest Bragg peak is over half a perfect crystal's. Glassy ones have 0.15 to 0.4 of it, and some lie between.", "The hybrid's gaps of these glasses can miss those of real films by about 2 eV either way. Silica's is 9.9 eV against a measured 8.9 (Afanas'ev and Stesmans, 2000)."], "quench_ps": 13.8, "partly_crystallised": false, "density_g_cm3": 6.823, "optical_permittivity_zz": 3.961, "gap_ev": {"r2scan": 2.88, "hse06": 3.885, "dielectric_dependent_pbe0": 4.65, "dielectric_dependent_pbe0_with_vibrations": 4.434}, "cations": {"In": {"anions_around": 5.304, "median_bond_angstrom": 2.141}, "Ta": {"anions_around": 5.8, "median_bond_angstrom": 1.981}}, "largest_force_left_ev_angstrom": 0.058, "structure_from_learned_potential": {"lattice_angstrom": [[11.757, 0.0, 0.0], [0.0, 11.757, 0.0], [0.0, 0.0, 11.757]], "sites_fractional": [["Ta", 0.9954, 0.0282, 0.4974], ["O", 0.2305, 0.6401, 0.2371], ["O", 0.4496, 0.6011, 0.9943], ["Ta", 0.1159, 0.7773, 0.2443], ["In", 0.4764, 0.1643, 0.6983], ["Ta", 0.0574, 0.0823, 0.2021], ["O", 0.0562, 0.926, 0.2529], ["In", 0.9589, 0.141, 0.7393], ["In", 0.9264, 0.7275, 0.4972], ["O", 0.9396, 0.5503, 0.5624], ["In", 0.3959, 0.6005, 0.2962], ["O", 0.694, 0.9183, 0.7874], ["O", 0.6859, 0.5084, 0.8085], ["In", 0.4245, 0.2923, 0.9354], ["In", 0.9147, 0.8634, 0.7991], ["In", 0.3672, 0.8649, 0.302], ["O", 0.6318, 0.11, 0.62], ["O", 0.076, 0.4996, 0.0138], ["In", 0.5051, 0.3597, 0.3935], ["O", 0.1173, 0.3874, 0.6183], ["O", 0.0481, 0.1771, 0.5922], ["O", 0.19, 0.5586, 0.4775], ["O", 0.6576, 0.6996, 0.9192], ["Ta", 0.1597, 0.365, 0.0299], ["O", 0.9847, 0.4329, 0.3756], ["O", 0.9977, 0.128, 0.3589], ["In", 0.2028, 0.2509, 0.6895], ["O", 0.8376, 0.0897, 0.5597], ["O", 0.2091, 0.2663, 0.4175], ["O", 0.7883, 0.2015, 0.9744], ["O", 0.1738, 0.4014, 0.1948], ["O", 0.3546, 0.27, 0.7762], ["O", 0.8246, 0.7973, 0.6485], ["O", 0.7279, 0.753, 0.176], ["Ta", 0.9539, 0.5503, 0.9197], ["Ta", 0.568, 0.9808, 0.8732], ["O", 0.1408, 0.1076, 0.7807], ["O", 0.41, 0.2057, 0.3528], ["O", 0.0142, 0.6846, 0.3256], ["O", 0.5221, 0.1399, 0.8808], ["In", 0.2914, 0.2779, 0.2401], ["O", 0.3956, 0.9876, 0.4212], ["O", 0.292, 0.8498, 0.6387], ["O", 0.1053, 0.0004, 0.0548], ["Ta", 0.2859, 0.118, 0.4311], ["Ta", 0.5657, 0.4688, 0.6692], ["O", 0.4762, 0.9837, 0.7282], ["O", 0.2165, 0.0999, 0.2681], ["O", 0.2647, 0.9663, 0.9054], ["O", 0.562, 0.5661, 0.355], ["In", 0.7066, 0.5947, 0.2512], ["O", 0.8694, 0.4255, 0.9085], ["O", 0.4886, 0.8729, 0.9485], ["In", 0.4444, 0.905, 0.5734], ["O", 0.2933, 0.4319, 0.9609], ["O", 0.6702, 0.5494, 0.0809], ["Ta", 0.8205, 0.0537, 0.0073], ["O", 0.0899, 0.217, 0.1096], ["O", 0.9067, 0.0341, 0.8671], ["O", 0.4707, 0.5068, 0.7965], ["O", 0.6072, 0.8631, 0.5215], ["O", 0.9275, 0.8968, 0.4499], ["O", 0.8898, 0.6225, 0.0589], ["In", 0.1783, 0.9404, 0.7312], ["O", 0.0739, 0.7645, 0.0862], ["O", 0.7747, 0.6428, 0.4338], ["O", 0.8207, 0.2505, 0.7279], ["O", 0.4148, 0.7342, 0.4507], ["O", 0.2714, 0.8557, 0.141], ["In", 0.7271, 0.9555, 0.6105], ["In", 0.0415, 0.2913, 0.4589], ["In", 0.7276, 0.6834, 0.7485], ["Ta", 0.835, 0.4646, 0.4606], ["O", 0.7165, 0.4355, 0.5768], ["O", 0.0448, 0.5504, 0.786], ["In", 0.1201, 0.5236, 0.316], ["Ta", 0.1706, 0.8542, 0.9892], ["O", 0.5789, 0.3734, 0.9594], ["In", 0.3127, 0.5761, 0.8586], ["O", 0.6014, 0.6313, 0.6379], ["In", 0.2438, 0.7256, 0.522], ["O", 0.0772, 0.7177, 0.5953], ["O", 0.7642, 0.4483, 0.3208], ["O", 0.2124, 0.8198, 0.3729], ["In", 0.7307, 0.3216, 0.8624], ["O", 0.6332, 0.2652, 0.4559], ["O", 0.3985, 0.4251, 0.2733], ["In", 0.5988, 0.694, 0.4726], ["O", 0.4688, 0.438, 0.5522], ["O", 0.0808, 0.8402, 0.8532], ["O", 0.8615, 0.3038, 0.4964], ["O", 0.3299, 0.1482, 0.5864], ["O", 0.1585, 0.0208, 0.4823], ["O", 0.6054, 0.3078, 0.7072], ["O", 0.304, 0.2355, 0.0542], ["Ta", 0.7278, 0.2419, 0.5806], ["O", 0.469, 0.7485, 0.2173], ["O", 0.2485, 0.5915, 0.6965], ["O", 0.8481, 0.8699, 0.9911], ["In", 0.1888, 0.1231, 0.955], ["Ta", 0.104, 0.5495, 0.6333], ["In", 0.4087, 0.7637, 0.0539], ["O", 0.2691, 0.7284, 0.9415], ["O", 0.6678, 0.0068, 0.0053], ["O", 0.1174, 0.2871, 0.8959], ["Ta", 0.7803, 0.733, 0.03], ["O", 0.8725, 0.6879, 0.8538], ["O", 0.8994, 0.0706, 0.1447], ["O", 0.0044, 0.9655, 0.6625], ["Ta", 0.5887, 0.5388, 0.9482]]}, "structure_after_r2scan": {"lattice_angstrom": [[11.671, 0.052, 0.167], [0.052, 12.136, -0.238], [0.167, -0.238, 11.188]], "sites_fractional": [["Ta", 0.991, 0.0362, 0.511], ["O", 0.2463, 0.6284, 0.2267], ["O", 0.4278, 0.5938, 0.0143], ["Ta", 0.1214, 0.7805, 0.2418], ["In", 0.4777, 0.1646, 0.6803], ["Ta", 0.051, 0.0708, 0.2069], ["O", 0.0465, 0.9182, 0.2632], ["In", 0.9748, 0.1961, 0.7845], ["In", 0.9294, 0.7436, 0.495], ["O", 0.9158, 0.5459, 0.6095], ["In", 0.422, 0.5779, 0.2139], ["O", 0.7137, 0.9621, 0.7765], ["O", 0.6841, 0.5029, 0.8113], ["In", 0.4138, 0.3013, 0.9185], ["In", 0.8962, 0.8902, 0.7969], ["In", 0.3721, 0.828, 0.3098], ["O", 0.6323, 0.1134, 0.6007], ["O", 0.0544, 0.4813, 0.0735], ["In", 0.5722, 0.4016, 0.3632], ["O", 0.1034, 0.3885, 0.6269], ["O", 0.0387, 0.1795, 0.6058], ["O", 0.182, 0.5491, 0.4839], ["O", 0.6444, 0.6941, 0.9371], ["Ta", 0.1407, 0.3485, 0.0402], ["O", 0.9907, 0.4438, 0.3853], ["O", 0.0001, 0.1342, 0.3619], ["In", 0.2136, 0.2449, 0.653], ["O", 0.8338, 0.1066, 0.5439], ["O", 0.2179, 0.2489, 0.4519], ["O", 0.7928, 0.2247, 0.9953], ["O", 0.179, 0.3761, 0.2175], ["O", 0.359, 0.289, 0.7443], ["O", 0.827, 0.7861, 0.6595], ["O", 0.7214, 0.7624, 0.1792], ["Ta", 0.9566, 0.5489, 0.9571], ["Ta", 0.5736, 0.9991, 0.8664], ["O", 0.159, 0.1251, 0.7921], ["O", 0.4109, 0.1774, 0.3345], ["O", 0.0202, 0.6843, 0.3223], ["O", 0.5097, 0.1493, 0.874], ["In", 0.321, 0.2826, 0.2411], ["O", 0.396, 0.9692, 0.4101], ["O", 0.2845, 0.8494, 0.6432], ["O", 0.0981, 0.9837, 0.0541], ["Ta", 0.2936, 0.097, 0.4125], ["Ta", 0.5618, 0.4681, 0.6646], ["O", 0.4839, 0.9873, 0.7224], ["O", 0.2108, 0.0878, 0.2613], ["O", 0.2664, 0.9517, 0.9024], ["O", 0.5704, 0.5813, 0.3328], ["In", 0.7388, 0.6002, 0.2409], ["O", 0.8664, 0.4374, 0.9208], ["O", 0.508, 0.8841, 0.9418], ["In", 0.4416, 0.8977, 0.5732], ["O", 0.2678, 0.4219, 0.9593], ["O", 0.6442, 0.5334, 0.0968], ["Ta", 0.815, 0.0777, 0.0151], ["O", 0.0858, 0.1986, 0.1035], ["O", 0.9166, 0.0594, 0.878], ["O", 0.4623, 0.5147, 0.7992], ["O", 0.6122, 0.8578, 0.5147], ["O", 0.8947, 0.9107, 0.4677], ["O", 0.8672, 0.6246, 0.0926], ["In", 0.1773, 0.9607, 0.7226], ["O", 0.0708, 0.7487, 0.0758], ["O", 0.794, 0.6362, 0.4309], ["O", 0.817, 0.2594, 0.7323], ["O", 0.4195, 0.7381, 0.4705], ["O", 0.2626, 0.8431, 0.1434], ["In", 0.7327, 0.9618, 0.5821], ["In", 0.045, 0.2911, 0.4569], ["In", 0.7815, 0.6303, 0.7221], ["Ta", 0.8409, 0.4685, 0.4638], ["O", 0.7176, 0.4327, 0.5746], ["O", 0.0669, 0.5529, 0.8244], ["In", 0.128, 0.5277, 0.3079], ["Ta", 0.157, 0.8424, 0.9726], ["O", 0.5647, 0.379, 0.9558], ["In", 0.2921, 0.5651, 0.8648], ["O", 0.6184, 0.6205, 0.6386], ["In", 0.2473, 0.7086, 0.5382], ["O", 0.0669, 0.7038, 0.599], ["O", 0.7538, 0.4458, 0.3226], ["O", 0.2098, 0.8024, 0.3837], ["In", 0.7252, 0.3321, 0.8738], ["O", 0.6415, 0.2673, 0.4393], ["O", 0.441, 0.4094, 0.2404], ["In", 0.5976, 0.691, 0.4754], ["O", 0.4825, 0.4513, 0.5282], ["O", 0.0656, 0.8438, 0.8409], ["O", 0.868, 0.3111, 0.4909], ["O", 0.3317, 0.1126, 0.5855], ["O", 0.1508, 0.0172, 0.4808], ["O", 0.5993, 0.3112, 0.6966], ["O", 0.2985, 0.2354, 0.0462], ["Ta", 0.7296, 0.2432, 0.5718], ["O", 0.4762, 0.7435, 0.1926], ["O", 0.2452, 0.5919, 0.6934], ["O", 0.8309, 0.8842, 0.9817], ["In", 0.2046, 0.1028, 0.9707], ["Ta", 0.0946, 0.5455, 0.6441], ["In", 0.4087, 0.7787, 0.03], ["O", 0.2717, 0.7305, 0.9213], ["O", 0.6609, 0.0392, 0.01], ["O", 0.0674, 0.3025, 0.9023], ["Ta", 0.7743, 0.7464, 0.0241], ["O", 0.8712, 0.6726, 0.8803], ["O", 0.8895, 0.0703, 0.1595], ["O", 0.0041, 0.9706, 0.6655], ["Ta", 0.5777, 0.5439, 0.9527]]}, "run_times": ["r²SCAN and HSE06 on the channel's crystal in our DFT code (8 atoms): 15 s on 16 vCPUs (AMD EPYC).", "melt, quench and vibrations of the glass with PET-MAD, 6 runs (110 atoms): 919 to 1,064 s each on 4 vCPUs (Intel Xeon).", "r²SCAN relaxation of the glass in our DFT code, 6 runs (110 atoms): 269 to 684 s each on 16 vCPUs (AMD EPYC, Intel Xeon).", "levels of the glass in our DFT code, once with HSE06 and twice with dielectric-dependent PBE0, 6 runs (110 atoms): 486 to 1,222 s each on 16 vCPUs (Intel Xeon).", "melt and quench of the insulator on the channel with PET-MAD, 10 runs (222 atoms): 663 to 2,056 s each on 16 vCPUs (AMD EPYC, Intel Xeon).", "r²SCAN relaxation of the stack in our DFT code, 10 runs (222 atoms): 133 to 417 s each on 16 vCPUs (AMD EPYC, Intel Xeon)."]}